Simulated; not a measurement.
{"formula": "Rb2Ni2PoO6", "space_group": "C2/m", "property": "band gap", "method": {"name": "HSE06, without phonons or spin–orbit coupling, but for the values that name the coupling", "program": "dft", "known_error": "In our tests on 44 magnetic insulators of 3d metals, HSE06 missed the measured gap, mostly an edge of absorption, by 0.7 eV on average, and was usually too wide."}, "notes": ["Whether the gap is direct is judged in the zone of the magnetic cell, which is twice as large as the crystal's primitive cell and folds its bands.", "Excitations within a partly filled d shell can absorb light far below this gap.", "That is with the moments along c, and is only an estimate, since a magnet's band edges may be other states in the two methods.", "The remaining notes are on the crystal's structure and ground state.", "Nearly all the compounds of Po from which the hull is built are copies of like elements' compounds, so a missing competing phase is likelier than usual.", "r²SCAN+U can choose the wrong magnetic order, or give one to a crystal that really has none."], "structure": {"cell": {"a": 5.43, "b": 9.412, "c": 6.858, "beta": 108.22}, "sites": [["Rb", "4g", 0, 0.1707, 0], ["Ni", "4h", 0, 0.3337, 0.5], ["Po", "2c", 0, 0, 0.5], ["O", "4i", 0.2634, 0, 0.3375], ["O", "8j", 0.2259, 0.1638, 0.6649]], "relaxed_in": "r²SCAN+U (U = 2.4 eV on Ni)", "starting_structure": "a guess, made by putting other elements into another crystal's structure, with its cell estimated from like compounds, by learned potentials and a fit to DFT's volumes"}, "values": {"band_gap_eV": 2.56, "gap_type": "direct", "least_direct_gap_eV": 2.56, "band_gap_with_spin_orbit_eV": 2.59, "sizes_of_the_largest_moments_within_atomic_spheres_μB": {"Ni": 1.72}}, "ground_state": {"method": "r²SCAN+U", "program": "dft", "energy_above_hull_meV_per_atom": 5, "band_gap_eV": 1.6, "band_gap_with_spin_orbit_eV": 1.63, "magnetic_order": "antiferromagnetic"}, "notes_on_the_results": {"notes": ["The gap with spin–orbit coupling is HSE06's, plus the 0.03 eV that the coupling adds to the gap in r²SCAN+U on this structure."]}, "run_times": {"this_property": ["HSE06 single point with band energies (22 atoms, 36 k-points, bands at 5 k-points, spin-polarised): 2.0 min on 16 vCPUs (Intel Xeon)."]}}